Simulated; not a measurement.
{"formula": "V6MnFe", "space_group": "I4/mmm", "property": "relaxed structure and formation energy", "method": {"name": "r²SCAN", "program": "dft", "known_error": "On magnetic metals in our tests, it missed measured formation enthalpies by 0.08 eV per atom and volumes by 2% on average. Its competing phases and elements may have used any of our builds. Put on one zero, their energies agreed within 0.13 meV per atom in nine of ten, but about one magnetic run in fifty ended in another state."}, "notes": ["A learned potential took the relaxation's first steps, and DFT finished it. No distortion of lower symmetry was looked for, except any that an order of spins or orbitals brings, so the crystal may be unstable against one.", "The hull is built from a list of measured and predicted phases of these elements, in the same method. Most of those were relaxed by a learned potential and then loosely by DFT, which in a few left the potential's cell as it was.", "In our tests the cohesive energies of 22 transition metals missed by 0.4 eV per atom on average, and a compound carries its elements' errors in proportion.", "The states at the Fermi level are averaged over about 0.1 eV.", "A label such as V1 counts that element's sites, in the structure's order.", "The formation energy is relative to bcc V, antiferromagnetic δ-Mn (lower in r²SCAN than its usual form) and ferromagnetic bcc Fe.", "r²SCAN puts the magnetic metals Cr, Fe and Co too low in energy beside many of their compounds, so one that has been made can seem unstable, most of all where that element is among its competing phases. In our tests, the formation energies of CoSb, Co₂P, Zr₂Co, HfCo₂, FeGe, FeSi and Cr₃Si lay about 0.1 to 0.2 eV per atom above measured ones, but those of Pt's alloys with Cr or Fe (CrPt₃, FePt, FePt₃ and Fe₃Pt) lay about as far below.", "r²SCAN can give a metal moments that are too large, or that the real one lacks, and can choose the wrong order."], "structure": {"cell": {"a": 4.153, "c": 11.902}, "sites": [["V", "4e", 0, 0, 0.2489], ["V", "8g", 0, 0.5, 0.1234], ["Mn", "2a", 0, 0, 0], ["Fe", "2b", 0, 0, 0.5]], "relaxed_in": "r²SCAN", "before_relaxation": {"source": "a calculated one from the Alexandria database", "space_group": "I4/mmm", "cell": {"a": 4.122, "c": 11.774}, "sites": [["V", "4e", 0, 0, 0.2495], ["V", "8g", 0, 0.5, 0.1216], ["Mn", "2a", 0, 0, 0], ["Fe", "2b", 0, 0, 0.5]]}}, "values": {"formation_energy_eV_per_atom": -0.091, "energy_above_hull_meV_per_atom": 9, "cohesive_energy_eV_per_atom": 4.58, "band_gap_eV": 0.0, "states_at_fermi_level_per_eV_per_atom": 0.7, "unenhanced_sommerfeld_coefficient_mJ_per_K2_per_mol_of_atoms": 1.65, "density_g_per_cm3": 6.74, "volume_Å3_per_atom": 12.83, "magnetic_order": "antiferromagnetic", "kind_of_order_is_decided_in_this_method": true, "net_moment_μB_per_formula_unit": 0.0, "dimensions_of_bonding": 3, "is_polar": false, "nearest_neighbours_Å": {"V–Fe": 2.54, "V–Mn": 2.54, "V–V": 2.56}, "neighbours": {"V1": "12 V (4 at 2.56, 4 at 2.57 and 4 at 2.94 Å), 1 Mn at 2.96 Å and 1 Fe at 2.99 Å", "V2": "2 Mn at 2.54 Å, 2 Fe at 2.54 Å and 10 V (4 at 2.56 to 2.57 and 6 at 2.94 to 3.01 Å)", "Mn": "10 V (8 at 2.54 and 2 at 2.96 Å) and 4 Fe at 2.94 Å", "Fe": "10 V (8 at 2.54 and 2 at 2.99 Å) and 4 Mn at 2.94 Å"}, "lowest_mixture_of_other_formulas": [{"formula": "V3Fe", "space_group": "P4/mmm", "share_of_atoms": 0.429, "formation_energy_eV_per_atom": -0.085, "structure_is_by_analogy": true}, {"formula": "V17Fe", "space_group": "Cmmm", "share_of_atoms": 0.321, "formation_energy_eV_per_atom": -0.027, "structure_is_from": "our own calculations"}, {"formula": "VMn", "space_group": "Pm-3m", "share_of_atoms": 0.25, "formation_energy_eV_per_atom": -0.224, "structure_is_from": "the Materials Project"}], "energy_above_that_mixture_meV_per_atom": 9}, "notes_on_the_results": {"notes": ["Another structure of this formula, one from OQMD in space group P4/mmm, lies 23 meV per atom above the crystal."]}, "run_times": {"relaxation_and_ground_state": ["The learned potential PET-OMat, first guess at the structure, which DFT may not use (8 atoms): 9 s on 4 vCPUs (AMD EPYC).", "r²SCAN single point, 2 runs (8 atoms, spin-polarised): 33 s (100 k-points) and 37 s (256 k-points, light settings) on 4 vCPUs (AMD EPYC).", "r²SCAN relaxation, 3 runs (spin-polarised): from 11 s (8 atoms, 400 k-points, 7 steps) to 59 s (16 atoms, 200 k-points, 8 steps) on 16 vCPUs (AMD EPYC), summing to 88 s.", "r²SCAN relaxation (8 atoms, 400 k-points, 6 steps): 18 s on 4 vCPUs (AMD EPYC).", "r²SCAN single point, 55 runs: from 9 s (8 atoms, 288 k-points, light settings) to 61 s (16 atoms, 144 k-points, spin-polarised, light settings) on 4 vCPUs, summing to 23 min.", "r²SCAN single point, 7 runs (16 atoms, spin-polarised): from 10 s (144 k-points, light settings) to 16 s (432 k-points) on 16 vCPUs (AMD EPYC), summing to 85 s.", "r²SCAN relaxation (16 atoms, 200 k-points, spin-polarised, 5 steps): 5.2 min on 16 vCPUs (AMD EPYC).", "r²SCAN single point with band energies (16 atoms, 432 k-points, bands at 121 k-points, spin-polarised): 28 s on 16 vCPUs (AMD EPYC).", "Together these used 3.9 vCPU-hours."]}}